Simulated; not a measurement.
{"formula": "C14H10HgN6S2", "space_group": "C2/c", "property": "surface energy and band edges", "of": {"face": "(2 0 1)", "terminations": ["N (out of CN), with C (out of HgC4H4) at 0.86 Å, S (out of NS) at 2.03 Å, H (out of CHN) at 2.96 Å, N (out of CN) at 3.12 Å, H at 3.27 Å, H (out of C2H) at 3.53 Å, HgC2H2 (out of HgC4H4) at 3.93 Å, 2 C (out of C2H) at 4.31 Å, C (out of CN) at 4.72 Å, CN (out of CHN) at 4.88 Å and NS at 5.16 Å beneath it as cut", "H (out of CHN), with N (out of CN) at 0.16 Å, H at 0.31 Å, H (out of C2H) at 0.57 Å, C2H2 (out of HgC4H4) at 0.98 Å, 2 C (out of C2H) at 1.35 Å, C (out of CN) at 1.76 Å, CN (out of CHN) at 1.92 Å, NS at 2.20 Å, C at 2.31 Å, C at 2.68 Å, N (out of NS) at 2.78 Å, CHN at 3.08 Å, CN at 3.25 Å, H at 3.42 Å, C2H at 3.66 Å, HgC3H4 (out of HgC4H4) at 4.06 Å, C2H at 4.45 Å, H at 4.68 Å, C (out of CN) at 4.88 Å and CHN at 5.02 Å beneath it as cut"]}, "method": {"name": "r²SCAN+rVV10 on a slab", "program": "dft"}, "notes": ["The cut isn't flat, but goes round some atoms.", "The cut breaks 0.8 Hg–N (2.46 Å) bonds per nm², for the two new faces together.", "The slab's two sides differ, so its energy and stress are their means, and any pair of numbers is in the order of the terminations.", "The slab is bare and stoichiometric. A learned potential (PET-OMat) chose its cut and starting positions, from which r²SCAN+rVV10 relaxed it, with its middle held.", "The values leave out spin–orbit coupling.", "The remaining notes are on the crystal's structure and ground state.", "The gap in r²SCAN+rVV10 is typically 20 to 30% too narrow, by our tests."], "caution": "Some of these results are doubtful; see the notes after them.", "structure": {"cell": {"a": 14.257, "b": 6.982, "c": 16.333, "beta": 96.61}, "sites": [["Hg", "4e", 0, 0.008, 0.25], ["C", "8f", 0.0366, 0.4325, 0.6113], ["C", "8f", 0.041, 0.396, 0.1536], ["C", "8f", 0.0501, 0.3731, 0.9294], ["C", "8f", 0.0593, 0.1966, 0.9772], ["C", "8f", 0.1171, 0.3367, 0.3831], ["C", "8f", 0.1282, 0.4928, 0.9266], ["C", "8f", 0.2072, 0.0891, 0.8228], ["N", "8f", 0.0101, 0.0778, 0.5257], ["N", "8f", 0.0341, 0.2822, 0.3433], ["N", "8f", 0.2421, 0.1045, 0.8908], ["H", "8f", 0.0998, 0.3489, 0.6083], ["H", "8f", 0.1072, 0.3456, 0.1856], ["H", "8f", 0.1256, 0.1699, 0.0159], ["H", "8f", 0.176, 0.2399, 0.3804], ["H", "8f", 0.1961, 0.4537, 0.9588], ["S", "8f", 0.1619, 0.0666, 0.7249]], "relaxed_in": "r²SCAN+rVV10", "starting_structure": "a measured one from the Crystallography Open Database", "slab": {"atoms": 198, "thickness_A": 18.7, "surface_cell": {"a": 6.98, "b": 18.88, "gamma": 100.7}}}, "values": {"mean_surface_energy_J_per_m2": null, "ionisation_energy_eV": null, "electron_affinity_eV": null}, "ground_state": {"method": "r²SCAN+rVV10", "program": "dft", "energy_above_hull_meV_per_atom": 309, "magnetic_order": "none"}, "notes_on_the_results": {"notes": ["More than 3.5 Å below the face, neighbouring atoms move 0.6 Å against each other as the slab relaxes, so it may no longer be a piece of this crystal. So its figures are unreliable, and none is given as a value."], "on_the_method": {"known_error": "None applies, since it gives no value."}}, "run_times": {"this_property": ["The learned potential PET-OMat, first guess at the structure, which DFT may not use (66 atoms): 22 s on 4 vCPUs (Intel Xeon).", "The learned potential PET-OMat, screening and relaxations of candidate slabs, 6 runs: from 11 s (at most 128 atoms) to 34 min (at most 200 atoms, 12 faces) on 16 vCPUs, summing to 57 min.", "r²SCAN+rVV10 single point, 12 runs: from 11 s (66 atoms, 24 k-points) to 2.4 min (198 atoms, 6 k-points, cell with vacuum) on 16 vCPUs, summing to 13 min.", "r²SCAN+rVV10 relaxation in a fixed cell, 6 runs (3 k-points, cell with vacuum): from 58 s (132 atoms, 11 steps) to 5.8 min (198 atoms, 24 steps) on 16 vCPUs, summing to 21 min.", "r²SCAN+rVV10 single point with band energies, 5 runs: from 5 s (66 atoms, 9 k-points, bands at 1 k-point) to 3.2 min (198 atoms, 3 k-points, bands at 11 k-points, cell with vacuum) on 16 vCPUs, summing to 8.8 min.", "HSE06 single point with band energies (66 atoms, 15 k-points, bands at 1 k-point): 40 s on 32 vCPUs (Intel Xeon).", "HSE06 single point (132 atoms, 2 k-points, cell with vacuum): 2.6 min on 16 vCPUs (Intel Xeon).", "Together these used 28 vCPU-hours.", "These runs were for 3 cuts of its faces together."]}}